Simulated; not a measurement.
{"material": "Sb(0001) on Nb-ended NbB₂(0001) (aluminium diboride structure)", "family": "metal films on borides", "design": {"metal": "Sb(0001)", "substrate": "NbB2(0001):Nb"}, "interface": "Sb(0001) on Nb-ended NbB₂(0001) (aluminium diboride structure)", "metal_structure": "α-arsenic", "model": "A clean film on a clean face, at 0 K. It is strained to a common cell with at least six of its atoms to a layer, and never to a smaller one or a multiple of that, even where the two lattices match, so it usually meets the face at many different sites. The work of adhesion is the work to part them, or twice the metal's surface energy if that is less. The contact angle follows from it by the Young–Dupré equation.", "method": "r²SCAN+rVV10 with PAW at 450 eV, in the DFT code. The learned potential PET-MAD searched for the face's reconstruction and the film's placing, and DFT relaxed the lowest that it found, with the ceramic's lower half held and the film's outer layers rigid. There is no dipole correction. Each material's crystal and surface energy, and an insulator's band edges, were calculated once beforehand, and aren't among this design's timed runs.", "check_against_measurements": {"summary": "The work of adhesion was compared with published wetting, mostly read at second hand (Samsonov 1973, Passerone 2006 and 2007, and others). Nearly all is of liquid drops, whose works were divided by 0.78, the median ratio of the liquids' measured tensions to the calculated surface energies. On 18 pairs, changes were 1.21 J/m² off, against 1.36 for predicting none. All 18 were calculated to wet fully, though 13 were measured at over 90°, perhaps on oxidised faces. Each value is then twice the metal's surface energy, whatever the substrate. With one disputed pair, Cu on TiB₂, the method is no better than predicting no change. The height is unchecked. Those pairs are all on TiB₂, ZrB₂ and HfB₂, so the other borides are unchecked, as are films of Sb, Bi and compounds.", "properties": {"work of adhesion": {"bar": "missed, with an error in a change of 1.21 J/m² where at most 0.45 was allowed, and 55% of signs right where 80% were needed", "least_change_taken_as_resolved": "1.3 J/m²"}}}, "work_of_adhesion_J_per_m2": 0.6, "work_to_part_J_per_m2": 2.04, "work_to_part_before_sides_relax_J_per_m2": 2.2, "work_to_part_by_PET_MAD_J_per_m2": 1.7, "contact_angle_degrees": 0, "metal_surface_energy_J_per_m2": 0.3, "ceramic_surface_energy_mean_of_both_faces_J_per_m2": 3.32, "first_layer_above_highest_ceramic_atom_angstrom": 2.36, "first_layer_to_nearest_ceramic_atom": {"Sb–B": {"least_angstrom": 3.82, "mean_angstrom": 4.07}, "Sb–Nb": {"least_angstrom": 2.71, "mean_angstrom": 2.75}}, "in_the_top_angstrom_of_a_cell_of_the_bare_face": "1 Nb", "area_angstrom2": 108.2, "film_principal_strains": [-0.0239, -0.0239], "angle_as_laid_between_film_shortest_in_plane_bond_and_face_shortest_repeat_degrees": 5.2, "k_mesh": [3, 3, 1], "crystals": ["Sb is indexed in R-3m, with a = 4.328 Å, c = 11.344 Å, as DFT relaxed it. It started from the Crystallography Open Database's entry 9009655, which PET-MAD relaxed first."], "structure_relaxed_by_PET_MAD": {"cell_angstrom": [[-7.749, -8.053, 0.0], [3.1, -10.738, 0.0], [0.0, 0.0, 30.824]], "elements": ["B", "B", "B", "B", "B", "B", "B", "B", "B", "B", "B", "B", "B", "B", "B", "B", "B", "B", "B", "B", "B", "B", "B", "B", "B", "B", "Nb", "Nb", "Nb", "Nb", "Nb", "Nb", "Nb", "Nb", "Nb", "Nb", "Nb", "Nb", "Nb", "B", "B", "B", "B", "B", "B", "B", "B", "B", "B", "B", "B", "B", "B", "B", "B", "B", "B", "B", "B", "B", "B", "B", "B", "B", "B", "Nb", "Nb", "Nb", "Nb", "Nb", "Nb", "Nb", "Nb", "Nb", "Nb", "Nb", "Nb", "Nb", "B", "B", "B", "B", "B", "B", "B", "B", "B", "B", "B", "B", "B", "B", "B", "B", "B", "B", "B", "B", "B", "B", "B", "B", "B", "B", "Nb", "Nb", "Nb", "Nb", "Nb", "Nb", "Nb", "Nb", "Nb", "Nb", "Nb", "Nb", "Nb", "Sb", "Sb", "Sb", "Sb", "Sb", "Sb", "Sb", "Sb", "Sb", "Sb", "Sb", "Sb", "Sb", "Sb", "Sb", "Sb", "Sb", "Sb", "Sb", "Sb", "Sb", "Sb", "Sb", "Sb", "Sb", "Sb", "Sb", "Sb", "Sb", "Sb", "Sb", "Sb", "Sb", "Sb", "Sb", "Sb", "Sb", "Sb", "Sb", "Sb", "Sb", "Sb"], "positions_angstrom": [[-3.1, -14.317, 5.5], [-4.65, -11.633, 5.5], [-6.2, -8.948, 5.5], [-1.55, -11.633, 5.5], [-3.1, -8.948, 5.5], [-4.65, -6.264, 5.5], [-0.0, -8.948, 5.5], [-1.55, -6.264, 5.5], [-3.1, -3.58, 5.5], [1.55, -6.264, 5.5], [-0.0, -3.58, 5.5], [1.55, -11.633, 5.5], [-4.65, -17.002, 5.5], [-1.55, -15.212, 5.5], [-3.1, -12.528, 5.5], [-4.65, -9.843, 5.5], [0.0, -12.528, 5.5], [-1.55, -9.843, 5.5], [-3.1, -7.159, 5.5], [1.55, -9.843, 5.5], [0.0, -7.159, 5.5], [-1.55, -4.474, 5.5], [-4.65, -15.212, 5.5], [-6.199, -12.528, 5.5], [0.0, -1.79, 5.5], [-6.199, -7.159, 5.5], [-3.1, -16.107, 7.157], [-4.65, -13.423, 7.157], [-6.199, -10.738, 7.157], [-1.55, -13.423, 7.157], [-3.1, -10.738, 7.157], [-4.65, -8.054, 7.157], [0.0, -10.738, 7.157], [-1.55, -8.054, 7.157], [-3.1, -5.369, 7.157], [1.55, -8.054, 7.157], [0.0, -5.369, 7.157], [-1.55, -2.685, 7.157], [-0.0, -0.0, 7.157], [-3.1, -14.317, 8.788], [-4.65, -11.633, 8.788], [-6.199, -8.948, 8.788], [-1.55, -11.633, 8.788], [-3.1, -8.948, 8.788], [-4.65, -6.264, 8.788], [0.0, -8.948, 8.788], [-1.55, -6.264, 8.788], [-3.1, -3.579, 8.788], [1.55, -6.264, 8.788], [0.0, -3.579, 8.788], [1.55, -11.633, 8.788], [-4.65, -17.001, 8.788], [-1.55, -15.212, 8.788], [-3.1, -12.527, 8.788], [-4.65, -9.843, 8.788], [0.0, -12.527, 8.788], [-1.55, -9.843, 8.788], [-3.1, -7.158, 8.788], [1.55, -9.843, 8.788], [0.0, -7.158, 8.788], [-1.55, -4.474, 8.788], [-4.65, -15.212, 8.788], [-6.199, -12.527, 8.788], [0.0, -1.79, 8.788], [-6.199, -7.158, 8.788], [-3.098, -16.104, 10.478], [-4.646, -13.423, 10.476], [-6.19, -10.737, 10.45], [-1.556, -13.419, 10.472], [-3.096, -10.731, 10.48], [-4.64, -8.052, 10.479], [-0.005, -10.727, 10.47], [-1.551, -8.053, 10.486], [-3.102, -5.375, 10.474], [1.548, -8.049, 10.478], [-0.001, -5.377, 10.464], [-1.553, -2.684, 10.438], [0.005, 0.008, 10.453], [-3.1, -14.315, 12.145], [-4.648, -11.634, 12.134], [-6.195, -8.95, 12.11], [-1.55, -11.626, 12.146], [-3.096, -8.948, 12.177], [-4.647, -6.265, 12.154], [-0.001, -8.944, 12.16], [-1.551, -6.267, 12.151], [-3.1, -3.575, 12.103], [1.547, -6.266, 12.142], [-0.006, -3.577, 12.081], [1.552, -11.632, 12.088], [-4.644, -17.0, 12.133], [-1.552, -15.21, 12.136], [-3.097, -12.523, 12.151], [-4.646, -9.845, 12.143], [0.0, -12.525, 12.1], [-1.548, -9.836, 12.17], [-3.098, -7.162, 12.168], [1.554, -9.838, 12.123], [-0.005, -7.157, 12.16], [-1.552, -4.47, 12.102], [-4.649, -15.21, 12.149], [-6.199, -12.53, 12.108], [-0.002, -1.789, 12.081], [-6.195, -7.158, 12.131], [-3.101, -16.106, 13.68], [-4.657, -13.416, 13.672], [-6.216, -10.745, 13.606], [-1.527, -13.427, 13.653], [-3.108, -10.74, 13.708], [-4.669, -8.063, 13.688], [0.028, -10.76, 13.643], [-1.547, -8.048, 13.748], [-3.086, -5.344, 13.653], [1.557, -8.062, 13.683], [0.002, -5.337, 13.637], [-1.55, -2.684, 13.612], [0.002, -0.008, 13.613], [-5.241, -10.508, 16.125], [0.662, -6.538, 16.055], [-1.261, -10.244, 16.039], [-4.78, -17.829, 16.154], [-2.978, -14.11, 16.022], [1.299, -13.768, 16.288], [-3.543, -6.796, 16.024], [-3.158, -11.667, 17.774], [-4.906, -15.483, 17.865], [1.03, -11.296, 17.842], [-5.574, -8.12, 17.763], [-0.722, -15.12, 17.823], [0.463, -4.007, 17.826], [-1.373, -7.85, 17.694], [0.168, -1.56, 20.032], [-1.604, -5.395, 20.032], [-3.375, -9.23, 20.032], [0.832, -8.846, 20.032], [-5.146, -13.064, 20.032], [-0.939, -12.681, 20.032], [-2.711, -16.516, 20.032], [-5.368, -10.636, 21.542], [0.61, -6.417, 21.542], [-1.161, -10.252, 21.542], [-4.703, -17.922, 21.542], [-2.932, -14.087, 21.542], [1.275, -13.704, 21.542], [-3.596, -6.801, 21.542], [-3.153, -11.658, 23.814], [-4.925, -15.493, 23.814], [1.053, -11.275, 23.814], [-5.589, -8.207, 23.814], [-0.718, -15.11, 23.814], [0.389, -3.989, 23.814], [-1.382, -7.824, 23.814], [0.168, -1.56, 25.324], [-1.604, -5.395, 25.324], [-3.375, -9.23, 25.324], [0.832, -8.846, 25.324], [-5.146, -13.064, 25.324], [-0.939, -12.681, 25.324], [-2.711, -16.516, 25.324]]}, "structure_relaxed_by_DFT": {"cell_angstrom": [[-7.749, -8.053, 0.0], [3.1, -10.738, 0.0], [0.0, 0.0, 30.824]], "elements": ["B", "B", "B", "B", "B", "B", "B", "B", "B", "B", "B", "B", "B", "B", "B", "B", "B", "B", "B", "B", "B", "B", "B", "B", "B", "B", "Nb", "Nb", "Nb", "Nb", "Nb", "Nb", "Nb", "Nb", "Nb", "Nb", "Nb", "Nb", "Nb", "B", "B", "B", "B", "B", "B", "B", "B", "B", "B", "B", "B", "B", "B", "B", "B", "B", "B", "B", "B", "B", "B", "B", "B", "B", "B", "Nb", "Nb", "Nb", "Nb", "Nb", "Nb", "Nb", "Nb", "Nb", "Nb", "Nb", "Nb", "Nb", "B", "B", "B", "B", "B", "B", "B", "B", "B", "B", "B", "B", "B", "B", "B", "B", "B", "B", "B", "B", "B", "B", "B", "B", "B", "B", "Nb", "Nb", "Nb", "Nb", "Nb", "Nb", "Nb", "Nb", "Nb", "Nb", "Nb", "Nb", "Nb", "Sb", "Sb", "Sb", "Sb", "Sb", "Sb", "Sb", "Sb", "Sb", "Sb", "Sb", "Sb", "Sb", "Sb", "Sb", "Sb", "Sb", "Sb", "Sb", "Sb", "Sb", "Sb", "Sb", "Sb", "Sb", "Sb", "Sb", "Sb", "Sb", "Sb", "Sb", "Sb", "Sb", "Sb", "Sb", "Sb", "Sb", "Sb", "Sb", "Sb", "Sb", "Sb"], "positions_angstrom": [[-3.1, -14.317, 5.5], [-4.65, -11.633, 5.5], [-6.2, -8.948, 5.5], [-1.55, -11.633, 5.5], [-3.1, -8.948, 5.5], [-4.65, -6.264, 5.5], [-0.0, -8.948, 5.5], [-1.55, -6.264, 5.5], [-3.1, -3.58, 5.5], [1.55, -6.264, 5.5], [-0.0, -3.58, 5.5], [1.55, -11.633, 5.5], [-4.65, -17.002, 5.5], [-1.55, -15.212, 5.5], [-3.1, -12.528, 5.5], [-4.65, -9.843, 5.5], [0.0, -12.528, 5.5], [-1.55, -9.843, 5.5], [-3.1, -7.159, 5.5], [1.55, -9.843, 5.5], [0.0, -7.159, 5.5], [-1.55, -4.474, 5.5], [-4.65, -15.212, 5.5], [-6.199, -12.528, 5.5], [0.0, -1.79, 5.5], [-6.199, -7.159, 5.5], [-3.1, -16.107, 7.157], [-4.65, -13.423, 7.157], [-6.199, -10.738, 7.157], [-1.55, -13.423, 7.157], [-3.1, -10.738, 7.157], [-4.65, -8.054, 7.157], [0.0, -10.738, 7.157], [-1.55, -8.054, 7.157], [-3.1, -5.369, 7.157], [1.55, -8.054, 7.157], [0.0, -5.369, 7.157], [-1.55, -2.685, 7.157], [0.0, -0.0, 7.157], [-3.1, -14.317, 8.788], [-4.65, -11.633, 8.788], [-6.199, -8.948, 8.788], [-1.55, -11.633, 8.788], [-3.1, -8.948, 8.788], [-4.65, -6.264, 8.788], [0.0, -8.948, 8.788], [-1.55, -6.264, 8.788], [-3.1, -3.579, 8.788], [1.55, -6.264, 8.788], [0.0, -3.579, 8.788], [1.55, -11.633, 8.788], [-4.65, -17.001, 8.788], [-1.55, -15.212, 8.788], [-3.1, -12.527, 8.788], [-4.65, -9.843, 8.788], [0.0, -12.527, 8.788], [-1.55, -9.843, 8.788], [-3.1, -7.158, 8.788], [1.55, -9.843, 8.788], [0.0, -7.158, 8.788], [-1.55, -4.474, 8.788], [-4.65, -15.212, 8.788], [-6.199, -12.527, 8.788], [0.0, -1.79, 8.788], [-6.199, -7.158, 8.788], [-3.098, -16.104, 10.453], [-4.647, -13.425, 10.451], [-6.196, -10.736, 10.431], [-1.555, -13.421, 10.446], [-3.097, -10.735, 10.455], [-4.643, -8.052, 10.453], [-0.004, -10.732, 10.443], [-1.551, -8.054, 10.458], [-3.102, -5.373, 10.447], [1.548, -8.05, 10.451], [-0.002, -5.375, 10.44], [-1.549, -2.683, 10.423], [0.002, 0.002, 10.43], [-3.1, -14.315, 12.125], [-4.644, -11.631, 12.114], [-6.195, -8.947, 12.106], [-1.554, -11.623, 12.128], [-3.095, -8.946, 12.175], [-4.645, -6.266, 12.134], [-0.006, -8.942, 12.151], [-1.552, -6.271, 12.147], [-3.098, -3.578, 12.096], [1.546, -6.27, 12.12], [0.0, -3.576, 12.088], [1.552, -11.631, 12.092], [-4.646, -16.999, 12.108], [-1.552, -15.213, 12.13], [-3.098, -12.523, 12.141], [-4.642, -9.844, 12.12], [0.002, -12.525, 12.095], [-1.552, -9.836, 12.147], [-3.098, -7.163, 12.148], [1.552, -9.839, 12.106], [-0.005, -7.161, 12.142], [-1.55, -4.473, 12.095], [-4.651, -15.211, 12.144], [-6.2, -12.528, 12.103], [0.0, -1.787, 12.093], [-6.194, -7.158, 12.118], [-3.101, -16.11, 13.649], [-4.666, -13.415, 13.641], [-6.196, -10.739, 13.603], [-1.53, -13.418, 13.63], [-3.109, -10.734, 13.697], [-4.664, -8.058, 13.676], [0.011, -10.75, 13.629], [-1.552, -8.05, 13.742], [-3.088, -5.35, 13.643], [1.554, -8.07, 13.668], [0.004, -5.351, 13.627], [-1.553, -2.689, 13.601], [-0.001, 0.012, 13.611], [-5.388, -10.568, 16.182], [0.652, -6.518, 16.03], [-1.217, -10.28, 16.038], [-4.758, -17.928, 16.181], [-2.982, -14.138, 15.942], [1.33, -13.709, 16.29], [-3.529, -6.798, 16.022], [-3.19, -11.666, 17.682], [-4.906, -15.52, 17.774], [1.077, -11.302, 17.903], [-5.562, -8.144, 17.773], [-0.703, -15.076, 17.797], [0.415, -3.985, 17.908], [-1.365, -7.872, 17.628], [0.173, -1.564, 20.013], [-1.598, -5.399, 20.013], [-3.37, -9.234, 20.013], [0.837, -8.851, 20.013], [-5.141, -13.069, 20.013], [-0.934, -12.686, 20.013], [-2.705, -16.52, 20.013], [-5.362, -10.64, 21.523], [0.616, -6.422, 21.523], [-1.156, -10.257, 21.523], [-4.698, -17.927, 21.523], [-2.927, -14.092, 21.523], [1.28, -13.708, 21.523], [-3.591, -6.805, 21.523], [-3.148, -11.663, 23.794], [-4.92, -15.498, 23.794], [1.058, -11.279, 23.794], [-5.584, -8.212, 23.794], [-0.713, -15.114, 23.794], [0.394, -3.993, 23.794], [-1.377, -7.828, 23.794], [0.173, -1.564, 25.304], [-1.598, -5.399, 25.304], [-3.37, -9.234, 25.304], [0.837, -8.851, 25.304], [-5.141, -13.069, 25.304], [-0.934, -12.686, 25.304], [-2.705, -16.52, 25.304]]}, "work_of_adhesion_is_capped": "The calculated work to part is larger than the metal's own work of cohesion, so the work of adhesion is the latter. The work to part is the interface's, and a margin of under about 0.1 J/m² doesn't settle which would break first.", "run_times": ["search of a film's placings with PET-MAD (159 atoms): 69 s on 16 vCPUs (AMD EPYC).", "r²SCAN+rVV10 relaxation of a slab, 5 runs (42 to 159 atoms): 36 to 534 s each on 16 vCPUs (AMD EPYC)."]}